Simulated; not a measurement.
{"formula": "Pt5Sn", "space_group": "C2/m", "property": "optical response and colour of a metal", "method": {"name": "r²SCAN", "program": "dft", "known_error": "In our tests on 21 metals, its reflectance near 633 nm missed the measured one by 4 percentage points in the median, but by 19 to 28 in copper, TiN and AuAl₂, and in an earlier test by 38 in VN."}, "notes": ["The spectrum is that of independent particles, without local fields or spin–orbit coupling. The free electrons' damping isn't calculated, but taken as 0.1 eV. The transitions between bands are smeared by 0.1 eV, and their lifetimes, which would smooth peaks and dips, are left out.", "A reflectance is a flat surface's at normal incidence, and the colour is that of its mirror reflection in daylight. They and ε are means over polarisations. The film is free-standing and has that mean ε, and the sunlight is AM1.5G. The sphere is far smaller than the wavelength, and a value for a range is a mean over photon energy.", "The lowest plasmon is taken as the first energy at which ε₁ rises through zero with an ε₂ under 2, or under 5 if that zero is sharp. The strongest peak of energy loss can lie far higher. Over 8 eV ε₁ often grazes zero, so the plasmon can be many eV wide, and another zero could have counted. Its energy hasn't been tested against measurement."], "caution": "The crystal's structure or ground state is in some doubt; see the notes after the results.", "values": {"unscreened_plasma_energy_of_free_electrons_eV": 4.27, "least_unscreened_plasma_energy_over_polarisations_eV": 4.12, "polarisation_of_plasmon_and_onset": "none, as they are those of the mean ε", "lowest_plasmon_eV": 23.26, "interband_onset_eV": null, "reflectance_percent": {"450 nm": 57, "550 nm": 64, "633 nm": 66, "650 nm": 66}, "permittivity_at_633_nm": {"ε1": -10, "ε2": 24}, "interband_ε2": {"0.5 eV": 99, "0.75 eV": 64, "1 eV": 49, "1.25 eV": 46, "1.5 eV": 38, "2 eV": 23, "3 eV": 13, "5 eV": 7.1}, "plasmonic_quality_−ε1/ε2_at_633_nm": 0.43, "colour_CIELAB": {"L*": 84, "a*": -1, "b*": 6, "C*": 6}, "sunlight_absorbed_by_an_opaque_piece_percent": 33, "daylight_through_a_10_nm_film_percent": 20, "width_of_hyperbolic_range_eV": 0.0, "absorption_of_a_small_sphere_in_water_um2_per_um3": {"400 to 700 nm": 16, "700 to 1350 nm": 3.5}, "mean_interband_ε2_from_800_to_2500_nm": 55}, "structure": {"cell": {"a": 8.761, "b": 4.045, "c": 5.648, "beta": 106.79}, "sites": [["Pt", "2a", 0, 0, 0], ["Pt", "4i", 0.3343, 0, 0.1666], ["Pt", "4i", 0.3327, 0, 0.6711], ["Sn", "2c", 0, 0, 0.5]], "relaxed_in": "r²SCAN", "starting_structure": "a calculated one from the Open Quantum Materials Database"}, "ground_state": {"method": "r²SCAN", "program": "dft", "energy_above_hull_meV_per_atom": 36, "magnetic_order": "none"}, "notes_on_the_results": {"notes": ["The free electrons' plasma energy is 4.27 eV (4.5 at 10° from c, 4.2 along b and 4.1 nearly perpendicular to the bc plane). The mean ε₁ first rises through zero at 5.12 eV, but with an ε₂ of 6.9 that is too damped to count as a plasmon. The lowest zero that is sharp, or has little loss, is the plasmon at 23.26 eV.", "The mean ε₂ of the transitions between bands is already over 1 at 0.3 eV, the lowest energy that is looked at, so no onset is given. A clear window, in which it stays under 1 just above the plasmon, is looked for only where the plasmon lies under 5 eV.", "At 633 nm, depending on the polarisation, the reflectance runs from 61 to 69%, a contrast of 9 points by the unrounded values.", "The absorption of a small sphere of it in water has no strong, clear peak between 0.5 and 5 eV, but rises to 61 μm² per μm³ by 5 eV. The sphere's plasmon needs ε₁ near −3.5 and a small ε₂.", "From 4.46 eV to 5.30 eV, ε₁ is negative for one polarisation and positive for another, and that is the widest of several such stretches. But to count as hyperbolic it has to be larger in size than ε₂ in both, and no such range is 0.05 eV wide. Within that stretch it comes nearest at 4.88 eV, where ε is −0.87 + 7.5i nearly perpendicular to the ab plane and 0.58 + 7.0i along b.", "The remaining notes are on the crystal's structure and ground state.", "Another structure of this formula, one from Alexandria in space group Cmmm, lies 8 meV per atom below the crystal."]}, "run_times": {"this_property": ["r²SCAN single point with independent-particle optics (6 atoms, 648 k-points, 324-point k-mesh for the optics, 109 bands, k·p interpolation between the k-points): 3.4 min on 4 vCPUs (Intel Xeon)."]}}